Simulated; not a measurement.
{"formula": "Ba2AgZn4Al3", "space_group": "P-4m2", "property": "plasma frequency and Fermi velocity", "method": {"name": "r²SCAN", "program": "The DFT code and BoltzTraP2 26.3.1", "known_error": "In our tests on 28 metals, its plasma frequencies missed the measured ones by 13% in the median and were mostly too high, most of all in the magnets Fe and FeSn, at 1.7 and 2.6 times the measured."}, "notes": ["BoltzTraP2 interpolated the bands from 594 irreducible k-points. The sums over the Fermi surface are at 300 K, without spin–orbit coupling. The plasma frequency is Drude's, unscreened. All electrons are taken to have one mean free path λ, which isn't calculated. Correlations that make electrons heavier are left out."], "structure": {"cell": {"a": 4.598, "c": 10.76}, "sites": [["Ba", "2g", 0, 0.5, 0.2517], ["Ag", "1a", 0, 0, 0], ["Zn", "1c", 0.5, 0.5, 0.5], ["Zn", "1d", 0, 0, 0.5], ["Zn", "2g", 0, 0.5, 0.8739], ["Al", "1b", 0.5, 0.5, 0], ["Al", "2g", 0, 0.5, 0.6236]], "relaxed_in": "r²SCAN", "starting_structure": "a calculated one from the Alexandria database"}, "values": {"plasma_frequency_eV": 4.18, "rms_fermi_velocity_1e5_m_per_s": 6.14, "resistivity_times_mean_free_path_1e-16_ohm_m2": 18.4, "lowest_plasma_frequency_eV": 3.3, "highest_plasma_frequency_eV": 4.55, "resistivity_times_mean_free_path_along_best_axis_1e-16_ohm_m2": 15.4, "resistivity_times_mean_free_path_along_worst_axis_1e-16_ohm_m2": 30.8}, "ground_state": {"method": "r²SCAN", "program": "dft", "energy_above_hull_meV_per_atom": 59, "magnetic_order": "none"}, "notes_on_the_results": {"notes": ["The plasma frequency is 4.55 eV in the ab plane and 3.30 along c, with a root mean square of 4.18. On their own k-mesh, these sums have 0.40 states per eV and atom at the Fermi level.", "The resistivity times λ is 15.4 × 10⁻¹⁶ Ω m² in the ab plane and 30.8 along c, with a harmonic mean of 18.4."]}, "run_times": {"this_property": ["r²SCAN single point with band energies (10 atoms, 196 k-points, bands at 40 k-points): 22 s on 4 vCPUs (AMD EPYC).", "r²SCAN single point with band energies, 6 runs (10 atoms, 196 k-points): from 12 s (bands at 228 k-points) to 24 s (bands at 594 k-points) on 16 vCPUs (AMD EPYC), summing to 1.9 min.", "BoltzTraP2, band interpolation and Boltzmann transport, 4 runs (10 atoms): from 8 s (6 bands, 40 irreducible k-points) to 13 s (7 bands, 228 irreducible k-points) on 4 vCPUs (Intel Xeon), summing to 43 s.", "Together these used 34 vCPU-minutes."]}}